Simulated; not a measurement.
{"step": "MoO(NH3)(OH)* → MoO(NH3)* + OH*", "face": "β-Mo₂N(001)", "about": "Part of a network of reactions for the thermal atomic layer deposition of Mo2N on itself. The slab was cut from the crystal at rev-vdW-DF2's lattice (a = 4.244, c = 7.987 Å), and is 10.3 Å thick, with its lowest 67% of atoms held and Mo and N outermost. In rev-vdW-DF2 it had the lowest surface energy of 12 endings with the film's own formula, of 8 low-index faces that aren't polar, each in its smallest cell. In rev-vdW-DF2's tests of this slab with Cl, CO and an adatom, a finer k-mesh than the energies' moved an energy of adsorption by up to 0.03 eV (1.3%), a wider cell (where the site was the same) by 0.01 eV (0.4%), and more held layers by 0.01 eV (0.6%), where the percentages are of those energies' mean size. In rev-vdW-DF2 3.5% of the bulk crystal's phonon modes are imaginary, down to 125i cm⁻¹, so it may distort, though this slab didn't. By that functional's static energies this ending would take up more N wherever the film is stable, so a lone fragment here binds to a face that would probably be partly covered. Vibrations are taken on a rigid slab, so by the reduced mass the stretch of a bond to one of its N, other than H's, can be a quarter or more too low. The film is taken to be this form of the crystal, though it may grow in another, or be amorphous.", "method": "Plane-wave PAW DFT in our DFT code. rev-vdW-DF2 made the structures and vibrations, from starts that learned potentials proposed, and r²SCAN+rVV10, optB88-vdW and RPBE are single points on those structures. optB88-vdW is close kin to rev-vdW-DF2, so their agreement shows little, and RPBE has no dispersion, so it binds large fragments too weakly. A star marks what is adsorbed. Each fragment is alone in its cell on a clean face, where a film that grows is crowded and rough. Energies are electronic, with no zero-point energy unless they say so. The slab is Mo72N36, with its lowest 72 atoms held, in a cell of 1.08 nm² by 27.5 Å, with a dipole correction. Its k-mesh is 2×2 shifted for structures and 3×3 shifted for energies, which are extrapolated from a Gaussian smearing of 0.2 eV. Each energy had a search for lower electronic states. rev-vdW-DF2's also tested for a magnet, and the other methods have spin only where it found one. Wavenumbers are with the slab held still, so by the reduced mass the stretch of a bond to one of its atoms is too low, by up to about half where that atom is much the lighter. Reactants and products are each at their lowest found, and apart, from runs that aren't among those timed here. Atoms count as bonded within 1.22 times the sum of their covalent radii plus 0.1 Å, and hollows of different stacking aren't told apart.", "search": "The learned potential PET-MAD began 18 scans and 40 guesses with the bonds half made, and refined the lowest, which it also tried at 24 other places. Another learned potential climbed from 32 copies of the lowest tops. DFT tried 4 of the lowest paths, and a lower one may exist. Moves between sites and conformers are taken to be faster than the step. One calculator jumped between all these structures, which is the likely cause of any warning on its trajectory's energy.", "known_errors": ["Against 15 barriers of small molecules on Ru, Rh, Ir and NiAl, derived from measurements (three are those of functionals that match molecular beams, one of them RPBE), the mean absolute error was 0.41 eV (46% of the mean size) in rev-vdW-DF2, 0.50 (55%) in r²SCAN+rVV10, 0.35 (39%) in optB88-vdW and 0.16 (18%) in RPBE. On average rev-vdW-DF2 put the 7 from the gas 0.56 eV (77%) too low, the 5 splittings on the surface 0.29 eV (31%) too low and the 3 recombinations 0.28 eV (22%) too high. In rev-vdW-DF2, 29 differences between them of over 0.2 eV (0.87 on average) were 58% off, and 86% had the right sign. So rev-vdW-DF2 missed our pass mark (0.2 eV and 25%, with differences under 50% off and 85% right in sign). RPBE met it. Trends between faces are barely tested. No measured case had a halogen, a precursor or a large ligand, or was on Mo or a silicide.", "In all 26 whole reactions that were checked against tabulated enthalpies (of metal halides, carbonyls and RuO₄), all four methods put the way from the gaseous precursor to the film too far uphill, by a mean 1.6 to 1.9 eV a molecule (47% to 57% of the mean size). Their spread doesn't show this error, and how it's shared among the steps is unknown.", "A random 162 steps were searched again on PET-MAD alone, about three times as hard and from another seed. In rev-vdW-DF2 its top was over 0.1 eV lower (about 14% of a typical barrier) in 24, and that much higher in 11. Only 10 of the lower ones were converged saddles that lead to the products, and those were at most 0.5 eV lower.", "As a test of the program alone, VASP made r²SCAN+rVV10 single points on the same structures for 1099 steps of smaller fragments without spin. Its barriers differed from our DFT code's by a mean 0.004 eV (0.6% of their mean size), and by at most 0.03."], "outcome": "The top is a saddle that was converged on DFT's forces, with a negative curvature along its mode. DFT relaxations from its two sides gave the structures before and after it. Those could stop at 0.05 eV/Å, so either may be a shelf and no true minimum.", "top_above_the_reactants_eV": {"rev-vdW-DF2": 1.0, "r²SCAN+rVV10": 1.05, "optB88-vdW": 0.91, "RPBE": 1.03, "range": "0.14 eV, 14% of their mean size (0.14 eV without RPBE)"}, "reaction_energy_eV": {"rev-vdW-DF2": 0.95, "r²SCAN+rVV10": 1.07, "optB88-vdW": 0.89, "RPBE": 1.0, "range": "0.18 eV, 18% of their mean size (0.18 eV without RPBE)", "signs": "agree"}, "rates": {"about": "By transition-state theory, at kT/h over the highest in free energy of the top and the two sides, with no tunnelling, diffusion or count of equivalent paths. Where two fragments meet, a constant is per site, and is to be multiplied by both coverages. The adsorbate's atoms vibrate harmonically on a rigid slab, with imaginary modes and those under 50 cm⁻¹ raised to that, which understates the entropy of what is loosely bound.", "°C": [200, 300, 400], "forward": {"rev-vdW-DF2_zero_point_change_to_the_top_eV": -0.02, "rev-vdW-DF2_prefactor_over_the_top_at_300_°C_per_s": "2.2e+12", "log10_rate_constant_per_s": {"rev-vdW-DF2": [1.9, 3.8, 5.0], "r²SCAN+rVV10": [1.4, 3.3, 4.7], "optB88-vdW": [2.8, 4.5, 5.7], "RPBE": [1.6, 3.4, 4.8], "range": [1.4, 1.2, 1.0], "range_without_RPBE": [1.4, 1.2, 1.0]}}, "backward": {"rev-vdW-DF2_zero_point_change_to_the_top_eV": -0.01, "rev-vdW-DF2_prefactor_over_the_top_at_300_°C_per_s": "3.5e+12", "log10_rate_constant_per_s": {"rev-vdW-DF2": [12.2, 12.2, 12.3], "r²SCAN+rVV10": [12.9, 12.9, 12.8], "optB88-vdW": [12.4, 12.5, 12.5], "RPBE": [12.3, 12.4, 12.4], "range": [0.7, 0.7, 0.5], "range_without_RPBE": [0.7, 0.7, 0.5]}}}, "in_rev-vdW-DF2": {"apart": {"MoO(NH3)(OH)*": "Mo to 4 Mo; O to 1 Mo (×2)", "MoO(NH3)*": "Mo to 4 Mo; O to 1 Mo", "OH*": "O to 2 Mo"}, "along_the_path": {"before": {"eV_against_the_top_on_the_structures_mesh": -0.84, "parting_Mo1–O6_Å": 2.08, "bonded": "Mo to 4 Mo; O to 1 Mo (×2)"}, "top": {"eV_against_the_top_on_the_structures_mesh": 0.0, "parting_Mo1–O6_Å": 2.89, "bonded": "Mo to 4 Mo; O to 2 Mo; O to 1 Mo"}, "after": {"eV_against_the_top_on_the_structures_mesh": -0.11, "parting_Mo1–O6_Å": 3.47, "bonded": "Mo to 4 Mo; O to 2 Mo; O to 1 Mo"}}, "at_the_top": {"bonds_to_the_slab_Å": {"Mo1–Mo(s)": [2.3, 2.76, 2.96, 3.38], "O6–Mo(s)": [2.16, 2.52], "O8–Mo(s)": [2.03]}, "own_bonds_Å": {"Mo1–N2": 2.23, "N2–H3": 1.03, "N2–H4": 1.03, "N2–H5": 1.02, "O6–H7": 0.98, "Mo1–O8": 1.83}, "bader_charge_e": -0.7, "bader_charges_e": {"Mo1": 0.87, "N2": -1.1, "H3": 0.43, "H4": 0.39, "H5": 0.37, "O6": -1.17, "H7": 0.51, "O8": -1.0}, "work_function_eV": {"clean": 4.15, "with_it": 3.29}, "d_band_centre_of_the_bonded_atoms_when_clean_eV": -0.29, "largest_move_of_a_slab_atom_Å": 0.28, "wavenumbers_cm-1": "142i 79 107 123 131 182 199 234 243 377 397 421 552 596 626 671 737 1154 1563 1595 3234 3371 3429 3542", "structure_Å": "Mo1 0.00 0.00 1.61; N2 -1.65 -0.32 3.08; H3 -2.29 0.44 2.80; H4 -2.12 -1.22 2.92; H5 -1.42 -0.22 4.07; O6 -2.03 2.05 1.53; H7 -2.01 2.97 1.88; O8 1.66 -0.77 1.77; Mo(s) -0.83 -1.11 -0.22; Mo(s) 2.11 1.83 -0.30; Mo(s) -0.78 1.91 -0.22; Mo(s) 2.11 -1.06 -0.18; Mo(s) -3.75 1.88 -0.30"}}, "run_times": ["a search for a fragment's poses with the learned potential PET-MAD (116 atoms): 1,092 s on 16 vCPUs (Intel Xeon).", "a search for a step's saddles with the learned potential PET-MAD (116 atoms): 1,495 s on 16 vCPUs (AMD EPYC).", "rev-vdW-DF2 search for a saddle and its ends in our DFT code, with the learned potential PET-MAD choosing the steps, 2 runs (116 atoms): 646 to 2,038 s each on 16 vCPUs (AMD EPYC).", "rev-vdW-DF2 relaxation of a slab in our DFT code (108 atoms): 56 s on 16 vCPUs (AMD EPYC).", "rev-vdW-DF2 single point on a slab in our DFT code, with a search for lower electronic states, 3 runs (108 to 116 atoms): 31 to 1,487 s each on 16 vCPUs (AMD EPYC, Intel Xeon).", "r²SCAN+rVV10 single point on a slab in our DFT code, with a search for lower electronic states, 2 runs (108 to 116 atoms): 227 to 651 s each on 16 vCPUs (AMD EPYC).", "optB88-vdW single point on a slab in our DFT code, with a search for lower electronic states, 2 runs (108 to 116 atoms): 74 to 95 s each on 16 vCPUs (AMD EPYC, Intel Xeon).", "RPBE single point on a slab in our DFT code, with a search for lower electronic states, 2 runs (108 to 116 atoms): 81 to 122 s each on 16 vCPUs (Intel Xeon).", "searches for saddles and their ends with a learned potential, and not DFT (116 atoms): 29 s on one shared H100.", "rev-vdW-DF2 force constants of an adsorbate by finite differences in our DFT code, 2 runs (116 atoms): 1,579 to 3,022 s each on 16 vCPUs (Intel Xeon)."]}